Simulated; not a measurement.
{"formula": "Tl3PS4", "space_group": "Pnma", "property": "relaxed structure and ground state", "method": {"name": "PBE", "program": "dft", "in_general": "The crystal is relaxed with density functional theory in a plane-wave PAW code, using PBE, a GGA functional, with spin. DFT starts from a learned potential's guess (PET-MAD or PET-OMat) where that lies near the starting structure, and from the starting structure too where the guess goes far. A few collinear magnetic orders are tried wherever a moment survives, and the relaxation keeps the starting symmetry unless such an order lowers it. All this is at 0 K, for perfectly ordered crystals, without zero-point energy, spin–orbit coupling, a Hubbard U or long-range dispersion forces.", "caveats": ["Spin–orbit coupling, which is left out, may narrow this gap. In our tests on 202 insulators with thallium, pooled over methods from PBE and r²SCAN to hybrids and G₀W₀, it took 0.15 eV off the gap in the median, and up to 1.0."]}, "structure": {"cell": {"a": 9.151, "b": 11.139, "c": 9.251}, "sites": [["Tl", "4c", 0.0963, 0.25, 0.11], ["Tl", "8d", 0.068, 0.5559, 0.3024], ["P", "4c", 0.2197, 0.25, 0.5278], ["S", "4c", 0.013, 0.25, 0.4402], ["S", "4c", 0.1954, 0.25, 0.7522], ["S", "8d", 0.1665, 0.5982, 0.9678]], "relaxed_in": "PBE", "starting_structure": "a measured one from the Crystallography Open Database", "before_relaxation": {"space_group": "Pnma", "cell": {"a": 8.733, "b": 10.849, "c": 8.959}, "sites": [["Tl", "4c", 0.1219, 0.25, 0.1115], ["Tl", "8d", 0.0551, 0.5488, 0.3029], ["P", "4c", 0.224, 0.25, 0.527], ["S", "4c", 0.011, 0.25, 0.438], ["S", "4c", 0.202, 0.25, 0.755], ["S", "8d", 0.16, 0.5964, 0.965]]}}, "values": {"volume_Å3_per_atom": 29.47, "density_g_per_cm3": 5.44, "formation_energy_eV_per_atom": -0.435, "band_gap_eV": 2.3, "least_direct_gap_eV": 2.32, "magnetic_order": "none"}, "measured": ["Measured at an unlisted temperature: a = 8.733 Å, b = 10.849 Å and c = 8.959 Å (Bulletin de la Societe Chimique de France, page 429, 1981; COD 1530880). The relaxed volume is 11.1% larger. In the measured cell, the relaxed fractional coordinates put every atom within 0.23 Å of its measured place."], "notes_on_the_results": {"notes": ["Relaxed Tl₃PS₄: space group Pnma, 32 atoms in the primitive cell, 29.47 Å³ per atom, 5.44 g/cm³", "Neighbours: Tl1 has 4 S (2 at 3.03, 1 at 3.15 and 1 at 3.43 Å) [TlS₄, with angles of 68, 89, 92 and 179°; 1 more S at 3.84 Å]. Tl2 has 7 S at 3.10 to 3.71 Å [1 more S at 4.27 Å]. P has 4 S (3 at 2.06 and 1 at 2.09 Å). S1 has 1 P at 2.06 Å and 5 Tl (1 at 3.15, 2 at 3.30 and 2 at 3.67 Å). S2 has 1 P at 2.09 Å and 5 Tl (2 at 3.10, 2 at 3.28 and 1 at 3.43 Å). S3 has 1 P at 2.06 Å and 3 Tl (1 at 3.03, 1 at 3.26 and 1 at 3.35 Å). The shortest Tl–P distance is 3.67 Å and Tl–Tl 3.85 Å.", "Formation energy: −0.435 eV per atom, from hcp Tl (space group P6_3/mmc), black P (space group Cmce; measured enthalpies usually start from red P or else from white P, which lies higher) and orthorhombic S₈ (space group Fddd).", "Magnetism: no moments survive from a start with parallel spins.", "Band gap (PBE): 2.30 eV, indirect, from Γ to a point near k = (0, 0.22, 0). At their nearest, the two edges' k-points lie 0.13 Å⁻¹ apart. The least direct gap is 2.32 eV, at a point near k = (0.08, 0, 0). Spin–orbit coupling, which is left out, may narrow this gap. In our tests on 202 insulators with thallium, pooled over methods from PBE and r²SCAN to hybrids and G₀W₀, it took 0.15 eV off the gap in the median, and up to 1.0. Here k is in the reciprocal axes of the conventional cell."]}, "run_times": {"this_calculation": ["The learned potential PET-MAD, first guess at the structure, which DFT may not use (32 atoms): 10 s on 4 vCPUs (Intel Xeon).", "PBE single point (32 atoms, 3×3×3 k-mesh, spin-polarised): 10 s on 16 vCPUs (AMD EPYC).", "PBE relaxation, 2 runs (32 atoms): 15 s (54 k-points, 2 steps) and 41 s (3×3×3 k-mesh, 9 steps) on 16 vCPUs (AMD EPYC).", "PBE single point with band energies, 2 runs (32 atoms, 18 k-points): 10 s (bands at 11 k-points) and 20 s (bands at 48 k-points) on 16 vCPUs (AMD EPYC).", "PBE single point with band energies (32 atoms, 18 k-points, bands at 7 k-points): 22 s on 4 vCPUs (AMD EPYC).", "Together these used 28 vCPU-minutes."]}}